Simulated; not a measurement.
{"formula": "Y3ZnN", "space_group": "Pm-3m", "property": "surface energy and work function", "of": {"face": "(2 1 0)", "terminations": ["YN (out of Y2N), with YZn at 1.06 Å beneath it as cut", "Y (out of Y2N), with YZn at 1.07 Å beneath it as cut"]}, "method": {"name": "r²SCAN on a slab", "program": "dft", "known_error": "In our r²SCAN tests, work functions were 0.2 eV too low on average and up to 0.7 (37 faces of 16 crystals), and five elements' mean surface energies within 21% of measurement; compounds' are untested."}, "notes": ["The surface stress is rough: in our test on one face of a metal, it went from 0.8 to 1.9 N/m with the mesh and the thickness.", "The cut shares one plane's atoms unevenly between the two sides, and a face that ends in a whole plane can have very different values.", "The cut breaks 19.7 Y–Y (3.37 Å), 19.7 Y–Zn (3.37 Å) and 5.9 Y–N (2.38 Å) bonds per nm², for the two new faces together.", "The slab's two sides differ, so its energy and stress are their means, and any pair of numbers is in the order of the terminations.", "The slab is bare and stoichiometric. A learned potential (PET-OMat) chose its cut and starting positions, from which r²SCAN relaxed it, with its middle held. A reconstruction may have been missed, and no other thickness was tried."], "caution": "The crystal's structure or ground state is in some doubt; see the notes after the results.", "structure": {"cell": {"a": 4.764}, "sites": [["Y", "3c", 0, 0.5, 0.5], ["Zn", "1a", 0, 0, 0], ["N", "1b", 0.5, 0.5, 0.5]], "relaxed_in": "r²SCAN", "starting_structure": "a calculated one from the Alexandria database", "slab": {"atoms": 30, "thickness_A": 12.8, "surface_cell": {"a": 4.76, "b": 10.65, "gamma": 90.0}}}, "values": {"mean_surface_energy_J_per_m2": 1.39, "work_function_eV": [2.82, 2.72], "mean_tensile_surface_stress_averaged_over_directions_N_per_m": 1.1, "outer_atoms_move_out_from_slab_middle_A": [{"Y": -0.01, "N": -0.19}, {"Y": -0.19}]}, "ground_state": {"method": "r²SCAN", "program": "dft", "energy_above_hull_meV_per_atom": 54, "magnetic_order": "none"}, "notes_on_the_results": {"notes": ["Another cut of this face gives 1.35 J/m², as the mean of its two sides.", "Another cut of this face gives 1.4 J/m².", "The remaining notes are on the crystal's structure and ground state.", "The crystal lies 54 meV per atom above another structure of this formula, one from Alexandria in space group Pnma."]}, "run_times": {"this_property": ["The learned potential PET-OMat, first guess at the structure, which DFT may not use (5 atoms): 8 s on 4 vCPUs (Intel Xeon).", "The learned potential PET-OMat, screening and relaxations of candidate slabs, 3 runs (at most 112 atoms): from 60 s (1 face) to 2.8 min (7 faces) on 16 vCPUs (Intel Xeon), summing to 4.9 min.", "r²SCAN relaxation in a fixed cell, 5 runs (cell with vacuum): from 25 s (15 atoms, 64 k-points, 5 steps) to 5.3 min (60 atoms, 16 k-points, 9 steps) on 16 vCPUs, summing to 10 min.", "r²SCAN single point, 4 runs: from 16 s (5 atoms, 2,016 k-points) to 84 s (5 atoms, 2,232 k-points) on 4 vCPUs (Intel Xeon), summing to 3.2 min.", "r²SCAN single point, 5 runs: from 43 s (30 atoms, 72 k-points, cell with vacuum) to 5.0 min (60 atoms, 36 k-points, cell with vacuum) on 16 vCPUs, summing to 9.1 min.", "Together these used 6.7 vCPU-hours.", "These runs were for 5 cuts of its faces together."]}}